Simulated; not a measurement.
{"formula": "Y5Sb4Te", "space_group": "I4/mmm", "property": "orbital make-up of the electronic states", "method": {"name": "r²SCAN+rVV10, with Löwdin's projections of the states", "program": "our DFT code", "known_error": "In our tests on 61 crystals, our DFT code and VASP agreed within 0.05 eV on a centre and 1 point on a share nine times in ten, but another choice of orbitals often changes a share by 10 to 60% of itself, and typically moves a centre by 0.1 eV, or by 0.3 for an early metal's d and 0.7 for a metal's p."}, "notes": ["Our DFT code projects the states on free atoms' orbitals, made orthogonal by Löwdin's method, and our own script averages over energy, so counts and shares are approximate.", "A shell's centre is the mean energy of the middle 80% of its filled states, over all its element's atoms, and its marks are the means around their 10% and 90% points. Its count includes its share of the bonds, so a formally empty shell has one too.", "Energies are from the Fermi level, and states are counted down to −17 eV. A shell may have gaps between its marks, so its centre is a mean and needn't be a level. Weight in a distant band can pull a mark far out, and the centre too.", "Densities of states are of both spins, and are converged to about 5%, except beside narrow peaks and in dips. Those at the Fermi level are averaged over about 0.1 eV, so beside a steep edge they take in its tail.", "The rest of the states lies in shells that aren't named, such as most elements' outer s, or in no orbital, as between the atoms. Most metals' empty p shells aren't projected on, so their neighbours' counts and shares take in part of that weight.", "The d shell of Y is wide enough to take in part of the neighbours' states, so its weight in the filled states and at the Fermi level can be too high.", "These states are calculated without spin–orbit coupling, which would split Sb 5p and Te 5p."], "caution": "The crystal's structure or ground state is in some doubt; see the notes after the results.", "structure": {"cell": {"a": 4.366, "c": 30.872}, "sites": [["Y", "2a", 0, 0, 0], ["Y", "4e", 0, 0, 0.2], ["Y", "4e", 0, 0, 0.3978], ["Sb", "4e", 0, 0, 0.0989], ["Sb", "4e", 0, 0, 0.2996], ["Te", "2b", 0, 0, 0.5]], "relaxed_in": "r²SCAN+rVV10", "starting_structure": "a calculated one from the Alexandria database"}, "values": {"filled_shells": {"Y 4d": {"electrons_per_atom": 2.0, "centre_eV": -3.07, "lower_mark_eV": null, "upper_mark_eV": -1.1}, "Sb 5s": {"electrons_per_atom": 1.5, "centre_eV": -9.56, "lower_mark_eV": -10.1, "upper_mark_eV": -8.8}, "Sb 5p": {"electrons_per_atom": 3.9, "centre_eV": -2.68, "lower_mark_eV": -4.1, "upper_mark_eV": -1.6}, "Te 5s": {"electrons_per_atom": 1.6, "centre_eV": -12.71, "lower_mark_eV": -13.0, "upper_mark_eV": -12.4}, "Te 5p": {"electrons_per_atom": 4.5, "centre_eV": -4.4, "lower_mark_eV": -5.3, "upper_mark_eV": -3.0}}, "states_at_the_fermi_level_per_eV_per_atom": 0.2, "mean_states_per_eV_per_atom_in_ranges_from_the_fermi_level": {"−1.5 to 0 eV": 0.16, "−0.3 to 0 eV": 0.18, "0 to 0.3 eV": 0.26, "0 to 1.5 eV": 0.51}, "shares_at_the_fermi_level_percent": {"Y 4d": 80, "Sb 5p": 12, "Te 5p": 2, "the rest": 5}, "states_at_the_fermi_level_per_eV_per_atom_of_its_element": {"Y 4d": 0.33, "Sb 5s": 0.001, "Sb 5p": 0.06, "Te 5s": 0.003, "Te 5p": 0.05}}, "ground_state": {"method": "r²SCAN+rVV10", "program": "our DFT code", "energy_above_hull_meV_per_atom": 12, "magnetic_order": "none"}, "notes_on_the_results": {"notes": ["Part of Y 4d lies far down, among the s bands, which pull its lower mark down to −8.1 eV, so that isn't given as a value.", "Within 1.5 eV of the Fermi level the density of states, per eV and atom and averaged over about 0.1 eV, is highest (0.91) at the upper end of that range. Within 1.5 eV of the Fermi level it is lowest (0.087) at −0.75 eV.", "The remaining notes are on the crystal's structure and ground state.", "Another structure of this formula, one built by analogy with a form of Y₅Bi₄Te, in space group I4/m, lies 11 meV per atom below the crystal."]}, "run_times": {"this_property": ["Our DFT code, r²SCAN+rVV10 single point with density of states (10 atoms, 8×8×8 k-mesh, 15×15×15 k-mesh for the density of states): 30 s on 16 vCPUs (AMD EPYC)."]}}